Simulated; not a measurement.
{"formula": "Li2OsO5", "space_group": "Cc", "property": "band gap", "method": {"name": "HSE06, without phonons or spin–orbit coupling, but for the values that name the coupling", "program": "dft", "known_error": "In our tests on 13 compounds of Ru, Rh or Os without moments, to which it gave under 2.3 eV, HSE06's gap was always wider than the measured one, by 0.35 eV on average."}, "notes": ["HSE06's band edges were sought on its k-mesh, at points where the ground state's bands lie at or near their edges, and where its own levels pointed to a narrower gap. So a place that symmetry doesn't fix is usually taken from those bands, and is only rough.", "The change that spin–orbit coupling makes to the gap is from HSE06 made self-consistent with it.", "Coordinates of k are in the reciprocal axes of the conventional cell."], "structure": {"cell": {"a": 10.043, "b": 5.123, "c": 8.073, "beta": 115.29}, "sites": [["Li", "4a", 0, 0.0598, 0], ["Li", "4a", 0.1662, 0.3577, 0.3954], ["Os", "4a", 0.3764, 0.0623, 0.1886], ["O", "4a", 0.048, 0.3486, 0.8792], ["O", "4a", 0.2037, 0.1046, 0.5906], ["O", "4a", 0.2963, 0.2932, 0.2843], ["O", "4a", 0.3827, 0.2228, 0.0039], ["O", "4a", 0.4669, 0.2429, 0.6956]], "relaxed_in": "r²SCAN", "starting_structure": "a calculated one from the Alexandria database"}, "values": {"band_gap_eV": 2.87, "gap_type": "indirect", "valence_top_at": "zone-boundary point k = (1, 0, 0)", "conduction_bottom_at": "near k = (0.18, 0, −0.49)", "least_direct_gap_eV": 2.99, "least_direct_gap_at": "near k = (0.68, 0.31, 0.21)", "band_gap_with_spin_orbit_eV": 2.82, "least_direct_gap_with_spin_orbit_eV": 2.89}, "ground_state": {"method": "r²SCAN", "program": "dft", "energy_above_hull_meV_per_atom": 25, "band_gap_eV": 1.83, "band_gap_with_spin_orbit_eV": 1.78, "magnetic_order": "none"}, "run_times": {"this_property": ["HSE06 single point with band energies (16 atoms, 60 k-points, bands at 6 k-points): 26 s on 16 vCPUs (AMD EPYC).", "HSE06 single point with band energies (16 atoms, 24 k-points, bands at 2 k-points): 9 s on 16 vCPUs (AMD EPYC).", "HSE06+SOC single point with band energies (16 atoms, 24 k-points, bands at 2 k-points): 60 s on 16 vCPUs (AMD EPYC).", "Together these used 25 vCPU-minutes."]}}